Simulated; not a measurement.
{"formula": "BiSe2", "space_group": "C2/m", "property": "point defect", "of": {"defect": "Br on Se's site", "site": ["Se", "4i", 0.3126, 0, 0.3795]}, "method": {"name": "HSE06 supercell at one k-point, with the atoms held where r²SCAN+rVV10 left them after a search in PBEsol, and corrected for its size", "program": "VASP 6.6.1, with our DFT code for the band gap and the permittivities, and pydefect 0.10.1 for the correction"}, "notes": ["Only the nearest neighbours are listed, so longer bonds may be left out.", "A shallow level's depth isn't the hybrid's own, since the model takes its mass and permittivity from the study in r²SCAN.", "The remaining notes are on the crystal's structure and ground state.", "A crystal with this formula and space group has been made, but this one began from another, predicted structure, and needn't have the same arrangement of atoms.", "The ground state's two gaps alone don't show whether spin–orbit coupling has inverted the bands.", "Without spin–orbit coupling, the gap in r²SCAN+rVV10 of a compound of Pb, Bi or Po can be far wider than the real one, as it is in PbTe and Bi₂Te₃.", "With spin–orbit coupling a gap in r²SCAN+rVV10 is usually too narrow, unless the bands are inverted, so it needn't be nearer the real one than the gap without."], "caution": "Some of these results are doubtful; see the notes after them.", "structure": {"cell": {"a": 10.944, "b": 4.174, "c": 9.276, "beta": 127.7}, "sites": [["Bi", "4i", 0.0419, 0, 0.3251], ["Se", "4i", 0.3126, 0, 0.3795], ["Se", "4i", 0.4181, 0, 0.0426]], "relaxed_in": "r²SCAN+rVV10", "starting_structure": "a calculated one from the Alexandria database"}, "values": {"host_band_gap_eV": 0.79, "stable_charges": [1, 0], "transition_levels": [{"charges": "+1/0", "above_valence_band_eV": 0.79, "below_conduction_band_eV": 0.0, "kind": "shallow donor"}]}, "ground_state": {"method": "r²SCAN+rVV10", "program": "our DFT code", "energy_above_hull_meV_per_atom": 41, "magnetic_order": "none"}, "notes_on_the_results": {"notes": ["Charges from +1 to −1 were calculated, in a supercell of 48 atoms whose images lie 10.9 Å apart. There, at one mean-value k-point, away from Γ, VASP relaxed twelve defect structures with PBEsol, and then, with r²SCAN+rVV10, the best at each charge that the defect held. A relaxation stops, often at its first step in the second functional, once it is predicted to gain under 4 meV more in the first or 8 meV in the second, and that gain is counted. One that runs out of steps may have up to 50 meV left. The size correction (after Kumagai and Oba) uses a static permittivity of 16 to 101 by axis, from our DFT code's perturbation theory with r²SCAN. That functional gives this crystal a direct gap of only 0.54 eV, so the permittivity is a rough one, from a coarse k-mesh that avoids the points of high symmetry. Of two sites it is on the one that is lowest at a charge of +1, by 0.72 eV in PBEsol. Its other charges were started only there, and on another site its levels may differ.", "VASP then ran HSE06 on three of the defect's structures and on the perfect cell, with the atoms held. Those are the states that were stable in r²SCAN or might become so, and the hybrid hasn't tested any other charge. The valence-band top is the perfect cell's highest level, moved by r²SCAN's step from its k-point to the true top, and the gap of 0.8 eV is HSE06's by our DFT code. These values leave out spin–orbit coupling, which narrows the ground state's gap by 0.36 eV.", "As the Fermi level rises through the gap, the defect's charge goes from +1 to 0. (+1/0) is shallow: no deeper state of its electron was found, and a hydrogen-like model with a calculated band mass of 0.18 free-electron masses binds it by under 0.01 eV. No negative state was found to be stable in the gap (though the crossing (+1/−1) lies only 0.29 eV inside the conduction band).", "Counting from the valence-band top, the study from r²SCAN+rVV10's energies, in the same gap, has (+1/0) shallow, under 0.01 eV from the conduction-band bottom by a hydrogen-like model.", "At a charge of +1, it has 3 Bi at 2.81 to 3.28 Å and 1 Se at 3.41 Å, where Se had 3 Bi at 2.68 to 3.01 Å and 1 Se at 3.26 Å.", "In HSE06 some of the charge is in a band at a charge of 0, so that state is left out.", "These further numbers aren't settled. A state at a charge of 0 isn't counted, since some of the charge is in a band. If it is counted, then by HSE06's own states, at +1, 0 and −1, (+1/0) lies 0.51 eV inside the conduction band. The energy of so spread an electron depends on the cell. At its one k-point, the perfect crystal's lowest empty level lies 0.66 eV above the conduction-band bottom, and the electron gains up to 0.10 eV by exchange with itself.", "The remaining notes are on the crystal's structure and ground state.", "Another structure of this formula, one from the Materials Project in space group C2/m too but with its atoms arranged differently, lies 26 meV per atom below the crystal."], "on_the_method": {"known_error": "Twenty donors' levels were 0.13 eV from measured ones on average, but the eight deeper than 0.1 eV were 0.3 off and the worst 1.2."}}, "run_times": {"this_property": ["Our DFT code, r²SCAN single point, 2 runs (6 atoms): 7 s (72 k-points) and 15 s (240 k-points) on 4 vCPUs (AMD EPYC).", "Our DFT code, r²SCAN single point with band energies (6 atoms, 160 k-points, bands at 226 k-points): 12 s on 16 vCPUs (AMD EPYC).", "Our DFT code, r²SCAN single point with band energies, 2 runs (6 atoms, 160 k-points): 14 s (bands at 60 k-points) and 18 s (bands at 101 k-points) on 4 vCPUs (AMD EPYC).", "Our DFT code, HSE06 single point with band energies (6 atoms, 108 k-points, bands at 9 k-points): 2.4 min on 16 vCPUs (Intel Xeon).", "Our DFT code, r²SCAN single point with band energies (6 atoms, 135 k-points, bands at 4 k-points): 14 s on 4 vCPUs (Intel Xeon).", "Our DFT code, r²SCAN DFPT permittivity and Born charges with their ground state (6 atoms, 60 k-points): 2.0 min on 16 vCPUs (Intel Xeon).", "Our DFT code, r²SCAN DFPT Γ-point phonons with their ground state (6 atoms, 60 k-points): 3.4 min on 16 vCPUs (Intel Xeon).", "pydefect, finite-size charge corrections, 16 runs: 2 to 4 s each on 4 vCPUs (Intel Xeon), summing to 42 s.", "Its runs, timed or not, include those on the perfect crystal, and the semilocal search for the defect's structures."]}}